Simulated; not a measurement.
{"formula": "ZnTe6O13", "space_group": "R-3", "property": "effective masses", "method": {"name": "r²SCAN without spin–orbit coupling or phonons, as the bare bands' conductivity masses, averaged over each edge's carriers at 300 K", "program": "The DFT code and BoltzTraP2 26.3.1"}, "notes": ["A carrier's mass is the harmonic mean over directions.", "The distance to the next band is the least at one k-point, among the states within 0.1 eV of the edge.", "Spin–orbit coupling on its heavy atoms can change the masses markedly.", "Coordinates of k are in the reciprocal axes of the conventional cell.", "The remaining notes are on the crystal's structure and ground state.", "The gap in r²SCAN is typically 20 to 30% too narrow, by our tests."], "caution": "Some of these results are doubtful; see the notes after them.", "structure": {"cell": {"a": 10.197, "c": 19.157}, "sites": [["Zn", "6c", 0, 0, 0.2419], ["Te", "18f", 0.0624, 0.2329, 0.9088], ["Te", "18f", 0.0826, 0.2377, 0.4041], ["O", "6c", 0, 0, 0.4124], ["O", "18f", -0.0009, 0.7478, 0.4476], ["O", "18f", 0.0521, 0.1946, 0.813], ["O", "18f", 0.0548, 0.183, 0.0704], ["O", "18f", 0.0894, 0.8854, 0.3072]], "relaxed_in": "r²SCAN", "starting_structure": "a measured one from the Crystallography Open Database"}, "values": {"electron_mass_mₑ": 4.2, "electron_masses_by_direction_mₑ": {"in the ab plane": 3.6, "along c": 6.2}, "electron_density_of_states_mass_mₑ": 7.7, "effective_density_of_conduction_states_at_300_K_per_cm3": 5.3e+20, "conduction_bottom_at": "zone-boundary point k = (0, 0, 1.5)", "distance_to_the_next_conduction_band_eV": 0.01, "hole_mass_mₑ": 4.6, "hole_masses_by_direction_mₑ": {"in the ab plane": 3.6, "along c": 9.9}, "hole_density_of_states_mass_mₑ": 9.3, "effective_density_of_valence_states_at_300_K_per_cm3": 7.1e+20, "valence_top_at": "near k = (0.39, 0.22, 0.47)", "distance_to_the_next_valence_band_eV": 0.0}, "ground_state": {"method": "r²SCAN", "program": "dft", "energy_above_hull_meV_per_atom": 8, "magnetic_order": "none"}, "notes_on_the_results": {"on_the_method": {"known_error": "We have no test on bands as narrow as its electrons' and holes', whose masses depend strongly on the functional, and whose real carriers often hop as small polarons."}}, "run_times": {"this_property": ["r²SCAN single point with band energies, 7 runs (40 atoms, 3×3×3 k-mesh): from 8 s (bands at 1 k-point) to 99 s (bands at 320 k-points) on 16 vCPUs (AMD EPYC), summing to 6.9 min.", "BoltzTraP2, band interpolation and Boltzmann transport (40 atoms, 9 bands, 577 irreducible k-points): 14 s on 4 vCPUs (AMD EPYC).", "Together these used 1.9 vCPU-hours."]}}